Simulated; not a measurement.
{"step": "CH3C(C)C(CH2)CH3* + O* → CH3C(C)C(CH)CH3* + OH*", "face": "Ru(0001)", "about": "Part of a network of reactions for the thermal atomic layer deposition of Ru on itself. The slab was cut from the crystal at rev-vdW-DF2's lattice (a = 2.711, c = 4.276 Å), and is 6.4 Å thick, with its lowest 50% of atoms held. In rev-vdW-DF2's tests of this slab with Cl, CO and an adatom, a finer k-mesh than the energies' moved an energy of adsorption by up to 0.01 eV (0.5%), a wider cell (where the site was the same) by 0.01 eV (0.6%), and more held layers by 0.07 eV (3.3%), where the percentages are of those energies' mean size.", "method": "Plane-wave PAW DFT in our DFT code. rev-vdW-DF2 made the structures and vibrations, from starts that learned potentials proposed, and r²SCAN+rVV10, optB88-vdW and RPBE are single points on those structures. optB88-vdW is close kin to rev-vdW-DF2, so their agreement shows little, and RPBE has no dispersion, so it binds large fragments too weakly. A star marks what is adsorbed. Each fragment is alone in its cell on a clean face, where a film that grows is crowded and rough. Energies are electronic, with no zero-point energy unless they say so. The slab is Ru64, with its lowest 32 atoms held, in a cell of 1.02 nm² by 25 Å, with a dipole correction. Its k-mesh is 2×2 shifted for structures and 3×3 shifted for energies, which are extrapolated from a Gaussian smearing of 0.2 eV. Each energy had a search for lower electronic states. rev-vdW-DF2's also tested for a magnet, and the other methods have spin only where it found one. Wavenumbers are with the slab held still, so by the reduced mass the stretch of a bond to one of its atoms is too low, by up to about half where that atom is much the lighter. Reactants and products are each at their lowest found, and apart, from runs that aren't among those timed here. Atoms count as bonded within 1.22 times the sum of their covalent radii plus 0.1 Å, and hollows of different stacking aren't told apart.", "search": "The learned potential PET-MAD began 18 scans and 40 guesses with the bonds half made, and refined the lowest, which it also tried at 24 other places. Another learned potential climbed from 32 copies of the lowest tops. DFT tried 4 of the lowest paths, and a lower one may exist. Moves between sites and conformers are taken to be faster than the step. One calculator jumped between all these structures, which is the likely cause of any warning on its trajectory's energy.", "known_errors": ["Against 15 barriers of small molecules on Ru, Rh, Ir and NiAl, derived from measurements (three are those of functionals that match molecular beams, one of them RPBE), the mean absolute error was 0.41 eV (46% of the mean size) in rev-vdW-DF2, 0.50 (55%) in r²SCAN+rVV10, 0.35 (39%) in optB88-vdW and 0.16 (18%) in RPBE. On average rev-vdW-DF2 put the 7 from the gas 0.56 eV (77%) too low, the 5 splittings on the surface 0.29 eV (31%) too low and the 3 recombinations 0.28 eV (22%) too high. In rev-vdW-DF2, 29 differences between them of over 0.2 eV (0.87 on average) were 58% off, and 86% had the right sign. So rev-vdW-DF2 missed our pass mark (0.2 eV and 25%, with differences under 50% off and 85% right in sign). RPBE met it. Trends between faces are barely tested. No measured case had a halogen, a precursor or a large ligand, or was on Mo or a silicide.", "A random 162 steps were searched again on PET-MAD alone, about three times as hard and from another seed. In rev-vdW-DF2 its top was over 0.1 eV lower (about 14% of a typical barrier) in 24, and that much higher in 11. Only 10 of the lower ones were converged saddles that lead to the products, and those were at most 0.5 eV lower.", "As a test of the program alone, VASP made r²SCAN+rVV10 single points on the same structures for 1099 steps of smaller fragments without spin. Its barriers differed from our DFT code's by a mean 0.004 eV (0.6% of their mean size), and by at most 0.03."], "outcome": "The top is a saddle that was converged on DFT's forces, with a negative curvature along its mode. DFT relaxations from its two sides gave the structures before and after it. Those could stop at 0.05 eV/Å, so either may be a shelf and no true minimum.", "top_above_the_reactants_eV": {"rev-vdW-DF2": 1.44, "r²SCAN+rVV10": 1.53, "optB88-vdW": 1.53, "RPBE": 1.46, "range": "0.09 eV, 6% of their mean size (0.09 eV without RPBE)"}, "reaction_energy_eV": {"rev-vdW-DF2": 0.17, "r²SCAN+rVV10": 0.18, "optB88-vdW": 0.23, "RPBE": 0.14, "range": "0.09 eV, 50% of their mean size (0.06 eV without RPBE)", "signs": "agree"}, "rates": {"about": "By transition-state theory, at kT/h over the highest in free energy of the top and the two sides, with no tunnelling, diffusion or count of equivalent paths. Where two fragments meet, a constant is per site, and is to be multiplied by both coverages. The adsorbate's atoms vibrate harmonically on a rigid slab, with imaginary modes and those under 50 cm⁻¹ raised to that, which understates the entropy of what is loosely bound.", "°C": [200, 300, 400], "forward": {"rev-vdW-DF2_zero_point_change_to_the_top_eV": -0.16, "rev-vdW-DF2_prefactor_over_the_top_at_300_°C_per_s": "1.8e+13", "log10_rate_constant_per_s": {"rev-vdW-DF2": [-0.5, 2.0, 3.7], "r²SCAN+rVV10": [-1.5, 1.2, 3.0], "optB88-vdW": [-1.5, 1.2, 3.0], "RPBE": [-0.8, 1.8, 3.5], "range": [1.0, 0.8, 0.7], "range_without_RPBE": [1.0, 0.8, 0.7]}}, "backward": {"rev-vdW-DF2_zero_point_change_to_the_top_eV": -0.11, "rev-vdW-DF2_prefactor_over_the_top_at_300_°C_per_s": "5.0e+12", "log10_rate_constant_per_s": {"rev-vdW-DF2": [0.4, 2.5, 4.0], "r²SCAN+rVV10": [-0.4, 1.9, 3.5], "optB88-vdW": [0.0, 2.3, 3.8], "RPBE": [-0.2, 2.1, 3.7], "range": [0.8, 0.6, 0.5], "range_without_RPBE": [0.8, 0.6, 0.5]}}}, "in_rev-vdW-DF2": {"apart": {"CH3C(C)C(CH2)CH3*": "C to 3 Ru; C to 1 Ru (×2); C to 2 Ru; H to 1 Ru", "O*": "O to 3 Ru", "CH3C(C)C(CH)CH3*": "C to 3 Ru (×2); C to 1 Ru (×2)", "OH*": "O to 3 Ru"}, "along_the_path": {"before": {"eV_against_the_top_on_the_structures_mesh": -1.16, "parting_C8–H10_Å": 1.1, "forming_H10–O15_Å": 2.87, "bonded": "C to 3 Ru; C to 1 Ru (×2); O to 3 Ru"}, "top": {"eV_against_the_top_on_the_structures_mesh": 0.0, "parting_C8–H10_Å": 1.49, "forming_H10–O15_Å": 1.33, "bonded": "C to 3 Ru (×2); C to 1 Ru (×2); H to 1 Ru; O to 3 Ru"}, "after": {"eV_against_the_top_on_the_structures_mesh": -1.17, "parting_C8–H10_Å": 4.28, "forming_H10–O15_Å": 0.97, "bonded": "C to 3 Ru (×2); C to 1 Ru (×2); O to 3 Ru"}}, "at_the_top": {"bonds_to_the_slab_Å": {"C1–Ru(s)": [1.97, 2.03, 2.07], "C2–Ru(s)": [2.29], "C7–Ru(s)": [2.42], "C8–Ru(s)": [2.13, 2.23, 2.39], "H10–Ru(s)": [1.86], "O15–Ru(s)": [2.02, 2.14, 2.21]}, "own_bonds_Å": {"C1–C2": 1.43, "C2–C3": 1.51, "C2–C7": 1.47, "C7–C8": 1.45, "C7–C11": 1.5}, "bader_charge_e": -1.41, "bader_charges_e": {"C1": -0.5, "C2": -0.06, "C3": 0.04, "C7": -0.05, "C8": -0.46, "C11": 0.03, "O15": -0.9}, "work_function_eV": {"clean": 5.3, "with_it": 4.45}, "d_band_centre_of_the_bonded_atoms_when_clean_eV": -1.46, "largest_move_of_a_slab_atom_Å": 0.12, "wavenumbers_cm-1": "1557i 102 110 132 196 227 229 251 268 285 301 321 356 450 491 504 548 564 595 670 738 928 966 976 996 1007 1076 1106 1222 1276 1310 1348 1356 1411 1415 1424 1429 1435 2722 2914 2916 2981 2986 3018 3027", "structure_Å": "C1 0.00 0.00 1.26; C2 1.10 -0.07 2.18; C3 1.22 -1.15 3.23; H4 2.26 -1.50 3.33; H5 0.59 -2.01 2.96; H6 0.89 -0.77 4.21; C7 1.87 1.17 2.30; C8 1.28 2.33 1.66; H9 1.51 3.33 2.13; H10 -0.19 2.40 1.80; C11 2.92 1.31 3.37; H12 2.45 1.27 4.37; H13 3.46 2.26 3.27; H14 3.65 0.49 3.33; O15 -1.46 2.65 1.46; Ru(s) -1.40 -0.74 0.09; Ru(s) 1.44 -0.71 0.01; Ru(s) -0.01 1.70 0.09; Ru(s) 2.72 1.68 0.09; Ru(s) 1.40 4.05 0.01; Ru(s) -2.75 1.69 0.06; Ru(s) -1.37 4.11 0.06"}}, "run_times": ["a search for a fragment's poses with the learned potential PET-MAD (78 atoms): 207 s on 16 vCPUs (AMD EPYC).", "a search for a step's saddles with the learned potential PET-MAD (79 atoms): 867 s on 16 vCPUs (AMD EPYC).", "rev-vdW-DF2 search for a saddle and its ends in our DFT code, with the learned potential PET-MAD choosing the steps, 2 runs (79 atoms): 408 to 629 s each on 16 vCPUs (AMD EPYC).", "rev-vdW-DF2 relaxation of a slab in our DFT code (64 atoms): 29 s on 16 vCPUs (AMD EPYC).", "rev-vdW-DF2 single point on a slab in our DFT code, with a search for lower electronic states, 3 runs (64 to 79 atoms): 18 to 319 s each on 16 vCPUs (AMD EPYC).", "r²SCAN+rVV10 single point on a slab in our DFT code, with a search for lower electronic states, 2 runs (64 to 79 atoms): 115 to 141 s each on 16 vCPUs (AMD EPYC).", "optB88-vdW single point on a slab in our DFT code, with a search for lower electronic states, 2 runs (64 to 79 atoms): 35 to 50 s each on 16 vCPUs (AMD EPYC).", "RPBE single point on a slab in our DFT code, with a search for lower electronic states, 2 runs (64 to 79 atoms): 31 to 49 s each on 16 vCPUs (AMD EPYC).", "searches for saddles and their ends with a learned potential, and not DFT (79 atoms): 19 s on one shared H100.", "rev-vdW-DF2 force constants of an adsorbate by finite differences in our DFT code, 3 runs (79 atoms): 349 to 413 s each on 16 vCPUs (AMD EPYC)."]}